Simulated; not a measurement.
{"formula": "KScS2", "space_group": "R-3m", "property": "lattice thermal conductivity", "of": {"temperature_K": 300}, "method": {"name": "the phonons' Boltzmann equation with three-phonon, four-phonon and isotope scattering, and wave-like tunnelling between branches, on forces from r²SCAN", "program": "The DFT code, phono3py 4.13 and FourPhonon 1.3, with our own scripts for the force constants", "known_error": "In our test of r²SCAN near 300 K on 44 crystals that are bonded in three dimensions, it lay typically 13% above single crystals' measured values and 50% above polycrystals', and one in ten was off by a factor of 2."}, "notes": ["The conductivity is a mean over directions, for the perfect lattice as it is at 0 K, whether or not that survives to this temperature.", "The force constants were fitted to the forces in 108 randomly displaced supercells, with Born charges found by perturbation theory with r²SCAN.", "The strongest bonds set the cubic forces' share, which says little of a loosely held atom.", "The carriers' medians are weighted by the heat that each mode carries, and that of the free path needn't be the product of the other two. These medians follow whichever modes still carry the heat, so more scattering can raise them.", "Branches are counted from the lowest at each wavevector.", "The phonons' mesh has 3,969 wavevectors, and a listed mode's share of the heat is that of all its equivalent wavevectors together. The modes nearest Γ also stand for the longer waves that the mesh misses, so their shares, and those of the lowest frequencies, depend on the mesh.", "Tunnelling between branches is in the conductivity, and is left out of the shares of the heat and of the medians.", "The grains' walls are taken to scatter every phonon. The values by axis within one grain include tunnelling.", "Wavevectors q are in the reciprocal axes of the conventional cell.", "The remaining notes are on the crystal's structure and ground state.", "The gap in r²SCAN is typically 20 to 30% too narrow, by our tests."], "values": {"conductivity_W_per_m_K": 6.1, "conductivity_by_axis_W_per_m_K": {"a": 7.1, "b": 7.1, "c": 4.2}, "isotopically_pure_conductivity_W_per_m_K": 6.2, "conductivity_in_100_nm_grains_W_per_m_K": 4.7, "conductivity_by_axis_within_one_100_nm_grain_W_per_m_K": {"a": 5.7, "b": 5.7, "c": 2.9}, "frequency_below_which_heat_is_carried_in_100_nm_grains_cm-1": {"50%": 111, "90%": 245}, "percent_of_heat_by_the_lowest_three_branches_in_100_nm_grains": 60, "lattice_thermal_diffusivity_mm2_per_s": 3.7, "isochoric_heat_capacity_MJ_per_m3_K": 1.66, "heat_carriers": {"median_free_path_nm": 13, "median_speed_km_per_s": 2.9, "median_lifetime_ps": 4.9, "percent_of_heat_capacity_that_carries_half_the_heat": 4.8}, "frequency_below_which_heat_is_carried_cm-1": {"50%": 96, "90%": 226}, "percent_of_heat_by_frequency_cm-1": {"0 to 50": 23, "50 to 100": 29, "100 to 150": 24, "150 to 200": 13, "200 to 250": 4, "250 to 300": 6, "over 300": 2}, "percent_of_heat_by_branch": {"1": 25, "2": 24, "3": 19, "4": 5, "5": 12, "6": 5, "7 to 12": 11}, "modes_that_carry_the_most_heat": [{"branch": 3, "at": "q = (1/21, 0, 0)", "equivalent_wavevectors": 6, "frequency_cm-1": 31, "speed_km_per_s": 6.4, "lifetime_ps": 35, "percent_of_heat": 2.9}, {"branch": 2, "at": "q = (1/21, 0, 1/3)", "equivalent_wavevectors": 6, "frequency_cm-1": 26, "speed_km_per_s": 3.7, "lifetime_ps": 85, "percent_of_heat": 2.2}, {"branch": 1, "at": "q = (0, 1/21, 1/3)", "equivalent_wavevectors": 6, "frequency_cm-1": 26, "speed_km_per_s": 3.8, "lifetime_ps": 82, "percent_of_heat": 2.2}, {"branch": 3, "at": "q = (0, 0, 1/3)", "equivalent_wavevectors": 2, "frequency_cm-1": 31, "speed_km_per_s": 5.9, "lifetime_ps": 67, "percent_of_heat": 1.9}, {"branch": 2, "at": "q = (1/21, 0, 0)", "equivalent_wavevectors": 6, "frequency_cm-1": 18, "speed_km_per_s": 3.9, "lifetime_ps": 57, "percent_of_heat": 1.7}, {"branch": 3, "at": "q = (0, 1/21, 1/3)", "equivalent_wavevectors": 6, "frequency_cm-1": 40, "speed_km_per_s": 5.7, "lifetime_ps": 18, "percent_of_heat": 1.1}, {"branch": 1, "at": "q = (1/21, 0, 1/3)", "equivalent_wavevectors": 6, "frequency_cm-1": 22, "speed_km_per_s": 3.0, "lifetime_ps": 56, "percent_of_heat": 1.0}, {"branch": 1, "at": "q = (1/21, 0, 0)", "equivalent_wavevectors": 6, "frequency_cm-1": 17, "speed_km_per_s": 3.6, "lifetime_ps": 32, "percent_of_heat": 0.8}], "heat_capacity_weighted_anharmonic_linewidth_percent_of_frequency": 1.4, "cubic_forces_at_classical_thermal_displacements_percent_of_harmonic": 19, "four_phonon_percent_of_heat_carrying_phonons_scattering": 9, "tunnelling_percent_of_conductivity": 2}, "structure": {"cell": {"a": 3.827, "c": 21.758}, "sites": [["K", "3a", 0, 0, 0], ["Sc", "3b", 0, 0, 0.5], ["S", "6c", 0, 0, 0.231]], "relaxed_in": "r²SCAN", "starting_structure": "a measured one from the Crystallography Open Database"}, "ground_state": {"method": "r²SCAN", "program": "dft", "energy_above_hull_meV_per_atom": 0, "magnetic_order": "none"}, "notes_on_the_results": {"notes": ["The conductivity would be 11% higher without four-phonon scattering, and 4% lower in the relaxation-time approximation.", "Our own correction for the longest sound waves, which phono3py's mesh samples poorly, gives 6% of the conductivity.", "By the fitted force constants, the lowest optical mode at Γ is 119 cm⁻¹, moving the atoms mostly perpendicular to c, with 71% of its kinetic energy on K and 22% on Sc; and the lowest mode of the waves that double the cell, at q = (0, 0, 3/2), is 63 cm⁻¹, moving the atoms mostly perpendicular to c, with 51% of its kinetic energy on S and 49% on Sc. A mode can be low because its atoms are heavy, so these shares needn't show which atom is held most loosely.", "A separate calculation of its harmonic spectrum, by frozen waves, found no imaginary mode at its own wavevectors."]}, "run_times": {"this_property": ["Drawing of randomly displaced supercells: 1 s on 4 vCPUs (Intel Xeon).", "r²SCAN single point, 26 runs (32 atoms): from 8 s (12 k-points) to 18 s (24 k-points) on 16 vCPUs (AMD EPYC), summing to 4.7 min.", "r²SCAN single point, 86 runs: from 10 s (16 atoms, 18 k-points) to 27 s (24 atoms, 18 k-points) on 4 vCPUs (AMD EPYC), summing to 23 min.", "r²SCAN DFPT permittivity and Born charges with their ground state (4 atoms, 196 k-points, further k-points of its own for the field's response): 28 s on 4 vCPUs (Intel Xeon).", "phono3py and FourPhonon, phonon Boltzmann transport with three-phonon scattering and randomly sampled four-phonon processes, after a fit of force constants to given forces (4 atoms, 3,969 three-phonon q-points): 3.6 min on 16 vCPUs (AMD EPYC).", "Together these used 3.8 vCPU-hours."]}}